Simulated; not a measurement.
{"formula": "Li7(NH)3(NH2)", "space_group": "Pna2_1", "property": "refractive index and optical absorption", "method": {"name": "r²SCAN by independent particles, moved to HSE06's gap, without excitons, local fields, phonons or spin–orbit coupling", "program": "dft", "known_error": "In our tests on 54 crystals with direct gaps over 1.2 eV, it missed the refractive index measured below the gap by 3% on average, while Abbe numbers were about a quarter too high, and absorption near the edge was often only half the measured."}, "notes": ["The onsets share the error of HSE06's gap. In our tests on 150 semiconductors to which it gave 1 to 4 eV, HSE06 missed the measured gap by 0.3 eV on average, and was up to about 1 eV too narrow in ionic ones.", "The remaining notes are on the crystal's structure and ground state.", "The gap in r²SCAN is typically 20 to 30% too narrow, by our tests."], "structure": {"cell": {"a": 7.003, "b": 10.315, "c": 7.087}, "sites": [["Li", "4a", -0.0058, 0.1186, 0], ["Li", "4a", -0.0034, 0.8948, 0.0691], ["Li", "4a", 0.0162, 0.6282, 0.5228], ["Li", "4a", 0.1931, 0.9098, 0.7795], ["Li", "4a", 0.2239, 0.0909, 0.2843], ["Li", "4a", 0.2393, 0.3625, 0.7968], ["Li", "4a", 0.247, 0.6362, 0.2909], ["N", "4a", -0.0054, 0.7667, 0.7632], ["N", "4a", 0.0036, 0.7575, 0.29], ["N", "4a", 0.2418, 0.9894, 0.5293], ["N", "4a", 0.232, 0.0102, 0.0256], ["H", "4a", -0.0028, 0.2935, 0.6653], ["H", "4a", 0.0009, 0.707, 0.8777], ["H", "4a", 0.1308, 0.2608, 0.2003], ["H", "4a", 0.1367, 0.5435, 0.0481], ["H", "4a", 0.1551, 0.4465, 0.5287]], "relaxed_in": "r²SCAN", "starting_structure": "a calculated one from the Materials Project"}, "values": {"refractive_index_at_long_wavelengths": 1.75, "electronic_permittivity": 3.08, "refractive_index_at_589_nm": 1.79, "refractive_index_at_589_nm_by_polarisation": {"along a": 1.79, "along b": 1.81, "along c": 1.78}, "birefringence_at_long_wavelengths": 0.025, "birefringence_at_589_nm": 0.03, "abbe_number": 27, "onset_of_direct_absorption_at_1_per_μm_eV": 3.92, "onset_above_band_gap_eV": 0.09, "onset_of_direct_absorption_at_10_per_μm_eV": 4.94, "direct_absorption_at_589_nm_per_μm": 0, "efficiency_of_an_ideal_solar_cell_0.5_μm_thick_by_direct_absorption_percent": 0.1}, "ground_state": {"method": "r²SCAN", "program": "dft", "energy_above_hull_meV_per_atom": 6, "magnetic_order": "none"}, "notes_on_the_results": {"notes": ["Every transition is moved up by 0.85 eV, which makes the least direct gap 3.83 eV, as in HSE06. That is also its band gap.", "The transition across r²SCAN's least direct gap, at Γ, is weak: its Kane energy 2|p|²/m is 0.54 eV, as a mean over polarisations (1.6 along a, 0.00 along b and 0.00 along c). The first transition at that point whose mean Kane energy is 1 eV or more lies 1.36 eV higher.", "Some polarisation reaches 1 per μm at 3.86 eV, and at 4.04 eV all of them do, a spread of 0.19 eV. By axis, it is first reached at 3.86 eV along a, 3.92 eV along b and 4.04 eV along c.", "Up to 11 eV, the mean ε₂, smoothed by 0.1 eV, has a peak of 3.3 at 8.9 eV."]}, "run_times": {"this_property": ["HSE06 single point with band energies (64 atoms, 24 k-points, bands at 5 k-points): 40 s on 32 vCPUs (Intel Xeon).", "r²SCAN single point with independent-particle optics (64 atoms, 36 k-points, 18-point k-mesh for the optics, 229 bands, k·p interpolation between the k-points): 2.0 min on 16 vCPUs (Intel Xeon).", "r²SCAN single point with independent-particle optics (64 atoms, 36 k-points, 1 k-point for the optics, 85 empty bands): 28 s on 16 vCPUs (Intel Xeon).", "Together these used 61 vCPU-minutes."]}}